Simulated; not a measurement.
{"material": "amorphous SiO₂/largely crystalline HfO₂ with an oxide layer of 75% Nb and 25% Y", "family": "dipole layers between amorphous silica and largely crystalline hafnia", "design": {"dopant": "Y", "codopant": "Nb", "share": 75}, "added_cations_1e14_per_cm2": {"Nb": 5.44, "Y": 1.81}, "method": "Learned potentials made this structure. NEP89 quenched the two films, and PET-MAD relaxed them, and then, with every mass set to 25 u, melted the middle of the stack at 5000 K, held it at 3200 K for 4.5 ps, cooled it to 1400 K in 9 ps and then to 100 K, and relaxed it. r²SCAN at 500 eV (PAW, Γ point, dipole correction) then relaxed it for up to 12 steps, towards 0.12 eV/Å. Atoms tagged 0 stayed where the potentials put them, and those tagged 2 moved as one body. The undoped stacks' and crystalline oxides' values were calculated beforehand in the DFT code, with the same PAW files. A threshold shift is the vacuum step of a blank, which is the same stack with a layer of HfO₂, less this stack's.", "check_against_measurements": "This method missed its check: for six elements, differences between mean shifts were 0.32 V off, where 0.25 was allowed and predicting no change gives 0.44. That supports a large change's direction, and not its size. The other quantities are unchecked. No measured shift was compared for Nb. Measured with Y alone, in other stacks: −0.14 V for 0.1 nm of its oxide, and −0.22 V for 0.7 nm (Zheng et al., IEEE Transactions on Electron Devices, 2022).", "limits": "There is no silicon channel, gate metal or fixed charge, and the layer was put at the interface by hand. The potentials have no explicit long-range electrostatics. PET-MAD's energies favour large dipoles more than r²SCAN's do, so it probably exaggerates differences between layers. The slab's free faces can set its gap. The melt's height is fixed by an assumed volume for each oxide, which the added thickness mostly repeats.", "note": "This is one small glass. Its step scatters from glass to glass by 0.6 to 1.2 V, depending on the layer, so only the mean of many is a prediction. A state's shares are as the DFT code divides it among the atoms, and another division would give other shares.", "zero_of_the_shifts": "The blank only adds HfO₂ to HfO₂, which should shift nothing, yet its vacuum step lies 0.26 ± 0.05 V from that of the stack with no layer, for an unknown cause. So the zero of these shifts is unsure by about that much, and those from the blank were mostly more negative than the measured ones. This layer's mean shift is negative from the blank and positive from the stack with no layer, so the calculation doesn't show which way it moves a threshold.", "threshold_shift_of_all_cells_V": {"mean": -0.268, "standard_error": 0.062, "cells": 126, "mean_from_the_stack_with_no_layer": 0.007}, "r2SCAN": {"vacuum_step_hafnia_less_silica_eV": -2.053, "slab_gap_eV": 3.321, "highest_filled_state_shares": {"O": 0.95, "Si": 0.01, "Hf": 0.01, "Nb": 0.02, "Y": 0.0}, "lowest_empty_state_shares": {"O": 0.34, "Si": 0.0, "Hf": 0.11, "Nb": 0.55, "Y": 0.0}, "threshold_shift_V": 0.129, "largest_force_left_eV_per_angstrom": 0.713, "dopants": {"Nb": {"effective_coordination_number": 4.8, "oxygen_bond_angstrom": 1.945, "share_of_its_oxygens_on_Si": 0.35, "share_of_its_oxygens_on_Hf": 0.55}, "Y": {"effective_coordination_number": 4.62, "oxygen_bond_angstrom": 2.237, "share_of_its_oxygens_on_Si": 0.3, "share_of_its_oxygens_on_Hf": 0.4}}, "Si_O_Si_bridges": 41, "oxygens_on_one_Si": 14, "O_O_bonds": 0}, "structure_from_the_learned_potentials": {"cell_angstrom": [10.5, 10.5, 30.0], "elements": "O O O O O Si O Si O O O O Si O Si O Si O Si O O O O Si O Si Si Si O Si O O O Si O Si Si O Si Si O O Si O O Si O Si O O O O O O O Si Si O O O O Si O O O O O O Si O O Si O O O O Hf O Hf Hf Hf Hf O O O O O O O Hf O O O O O O Hf O Hf Hf O O O O O O Hf O O O O Hf O Hf O O O Hf O Hf O O O O Hf O O O O O Hf Hf Hf O O Hf Hf O O Hf O Hf Hf Hf O O Nb O Y O O Y O O O O O Nb Nb O O Nb Nb Nb O O O O O O", "tags": "11101000101010011001111111101001000111111101001000110011101000000100001011211122222121222121112122121111212211212121222222112212221211111211211211111111111111111111111111", "positions_angstrom": [[1.468, 1.16, 14.31], [2.607, 7.687, 10.182], [5.099, 7.081, 10.995], [7.817, 4.798, 8.264], [5.108, 0.264, 16.993], [1.522, 1.25, 6.513], [5.402, 3.393, 8.007], [4.64, 0.647, 6.644], [6.607, 0.89, 12.99], [2.52, 8.545, 5.693], [3.524, 4.152, 10.086], [1.077, 5.396, 6.994], [4.806, 0.029, 9.679], [9.558, 6.74, 8.225], [8.636, 4.002, 7.108], [9.499, 1.146, 9.726], [3.591, 7.485, 11.489], [3.071, 0.876, 6.399], [10.462, 2.067, 8.866], [3.679, 8.911, 12.284], [0.568, 8.271, 18.819], [5.817, 9.239, 9.754], [7.156, 2.613, 15.798], [9.748, 4.171, 14.63], [9.716, 2.796, 11.731], [8.486, 1.718, 15.533], [4.3, 9.646, 13.587], [1.106, 8.886, 6.41], [9.485, 4.903, 13.174], [4.436, 5.568, 6.012], [0.708, 10.421, 5.95], [0.942, 3.049, 9.774], [4.964, 9.688, 6.011], [10.241, 6.297, 6.806], [1.336, 2.779, 5.908], [6.083, 1.892, 11.856], [2.136, 3.463, 10.784], [7.385, 2.123, 10.88], [2.633, 1.82, 13.359], [8.859, 1.533, 11.195], [1.225, 4.516, 11.779], [9.405, 5.176, 10.465], [2.011, 4.146, 6.54], [8.039, 0.239, 15.131], [1.316, 8.785, 8.037], [4.153, 4.334, 8.492], [2.414, 2.179, 11.77], [5.995, 3.208, 6.483], [0.04, 7.7, 6.028], [4.352, 5.691, 7.633], [7.43, 6.87, 9.711], [7.318, 8.519, 11.688], [7.597, 3.036, 6.377], [9.241, 5.176, 6.138], [3.208, 10.125, 9.657], [10.045, 4.366, 11.731], [6.43, 7.9, 10.494], [9.753, 3.099, 7.849], [8.97, 0.241, 12.149], [5.626, 4.54, 5.618], [3.855, 8.33, 7.932], [4.02, 8.399, 6.302], [4.667, 7.1, 5.566], [5.421, 1.825, 5.879], [1.115, 1.322, 8.058], [5.028, 1.115, 10.846], [2.792, 3.655, 7.893], [5.012, 0.698, 8.228], [2.661, 8.774, 8.954], [3.067, 4.83, 5.498], [3.873, 0.74, 13.53], [8.626, 5.834, 9.194], [10.29, 9.53, 16.037], [2.292, 7.065, 17.184], [2.28, 2.178, 24.501], [7.711, 3.054, 18.588], [4.06, 9.826, 20.4], [7.681, 8.227, 18.686], [7.53, 8.576, 24.074], [2.278, 5.989, 22.979], [0.529, 8.577, 24.076], [0.53, 3.325, 24.076], [7.53, 7.103, 22.686], [9.264, 0.499, 20.768], [0.529, 9.827, 22.492], [2.137, 9.643, 16.799], [0.53, 1.854, 22.686], [5.78, 7.431, 24.5], [0.53, 4.577, 22.493], [5.773, 7.213, 18.834], [9.277, 9.87, 24.447], [3.032, 3.275, 13.981], [2.304, 5.7, 20.868], [0.576, 5.767, 18.992], [9.278, 2.178, 24.5], [2.539, 3.282, 20.148], [4.03, 8.576, 24.077], [7.528, 1.853, 22.686], [5.821, 1.79, 18.566], [5.778, 5.989, 22.978], [7.312, 5.616, 18.544], [0.465, 2.942, 18.921], [5.758, 8.484, 20.391], [9.654, 7.205, 16.961], [2.279, 7.429, 24.502], [9.297, 8.473, 20.599], [5.778, 0.74, 22.976], [9.279, 7.429, 24.501], [5.828, 0.44, 20.835], [2.332, 8.515, 20.648], [4.027, 4.575, 22.495], [0.546, 9.592, 20.398], [7.529, 9.826, 22.49], [2.292, 7.05, 19.208], [4.027, 9.826, 22.493], [2.991, 6.367, 12.498], [2.277, 9.871, 24.45], [2.278, 0.74, 22.977], [0.529, 7.104, 22.687], [9.279, 0.741, 22.975], [5.779, 2.18, 24.501], [5.778, 4.621, 24.452], [3.913, 8.589, 18.69], [9.195, 3.208, 20.604], [7.529, 3.325, 24.076], [4.029, 1.853, 22.687], [4.11, 5.941, 18.953], [4.029, 7.102, 22.69], [7.527, 4.576, 22.493], [2.276, 4.62, 24.453], [7.49, 4.349, 20.312], [9.279, 5.99, 22.977], [7.519, 9.647, 20.332], [5.889, 5.724, 20.836], [6.228, 5.234, 15.714], [0.928, 0.694, 16.143], [4.152, 4.558, 20.417], [9.278, 4.619, 24.45], [2.186, 0.529, 20.81], [9.262, 1.757, 19.082], [5.78, 9.871, 24.449], [0.502, 4.364, 20.368], [9.396, 7.078, 19.08], [4.029, 3.325, 24.077], [9.53, 1.572, 16.847], [3.962, 1.023, 19.144], [4.167, 9.243, 16.753], [5.664, 3.207, 20.152], [8.082, 8.828, 16.263], [1.256, 7.051, 14.707], [5.559, 3.199, 12.632], [5.087, 3.554, 14.67], [8.869, 4.638, 15.945], [8.353, 8.382, 14.249], [3.664, 9.002, 14.95], [9.162, 5.724, 20.704], [9.395, 2.575, 14.486], [7.624, 9.686, 13.145], [0.86, 7.891, 16.326], [5.429, 3.307, 17.371], [5.829, 9.237, 13.837], [2.25, 5.421, 14.026], [2.083, 1.731, 19.058], [7.197, 4.344, 16.882], [7.516, 0.502, 18.764], [5.683, 8.009, 16.944], [2.245, 1.84, 17.234], [0.532, 0.473, 18.84], [3.672, 5.436, 15.031], [0.814, 4.419, 14.908]]}, "structure_after_r2SCAN": {"cell_angstrom": [10.5, 10.5, 30.0], "elements": "O O O O O Si O Si O O O O Si O Si O Si O Si O O O O Si O Si Si Si O Si O O O Si O Si Si O Si Si O O Si O O Si O Si O O O O O O O Si Si O O O O Si O O O O O O Si O O Si O O O O Hf O Hf Hf Hf Hf O O O O O O O Hf O O O O O O Hf O Hf Hf O O O O O O Hf O O O O Hf O Hf O O O Hf O Hf O O O O Hf O O O O O Hf Hf Hf O O Hf Hf O O Hf O Hf Hf Hf O O Nb O Y O O Y O O O O O Nb Nb O O Nb Nb Nb O O O O O O", "tags": "11101000101010011001111111101001000111111101001000110011101000000100001011211122222121222121112122121111212211212121222222112212221211111211211211111111111111111111111111", "positions_angstrom": [[1.522, 1.372, 14.077], [2.597, 7.644, 10.146], [5.138, 6.97, 10.76], [7.817, 4.798, 8.264], [5.601, 0.476, 16.591], [1.522, 1.25, 6.513], [5.402, 3.393, 8.007], [4.64, 0.647, 6.644], [6.51, 1.055, 13.103], [2.52, 8.545, 5.693], [3.551, 4.213, 10.057], [1.077, 5.396, 6.994], [4.843, -0.024, 9.642], [9.558, 6.74, 8.225], [8.636, 4.002, 7.108], [9.584, 1.106, 9.777], [3.678, 7.378, 11.348], [3.071, 0.876, 6.399], [10.462, 2.067, 8.866], [3.908, 8.815, 12.102], [1.365, 8.704, 18.436], [5.868, 9.2, 9.61], [7.451, 2.525, 16.13], [9.914, 4.258, 14.49], [9.794, 2.804, 11.727], [8.779, 1.806, 15.488], [4.161, 9.625, 13.458], [1.106, 8.886, 6.41], [9.623, 5.02, 13.07], [4.436, 5.568, 6.012], [0.708, 10.421, 5.95], [0.908, 3.142, 9.692], [4.964, 9.688, 6.011], [10.241, 6.297, 6.806], [1.336, 2.779, 5.908], [6.123, 1.914, 11.774], [2.149, 3.51, 10.65], [7.46, 2.098, 10.868], [2.682, 1.856, 13.069], [8.927, 1.539, 11.213], [1.307, 4.529, 11.696], [9.438, 5.14, 10.409], [2.011, 4.146, 6.54], [8.343, 0.334, 15.025], [1.316, 8.785, 8.037], [4.153, 4.334, 8.492], [2.432, 2.141, 11.496], [5.995, 3.208, 6.483], [0.04, 7.7, 6.028], [4.352, 5.691, 7.633], [7.554, 6.946, 9.804], [6.977, 8.672, 11.797], [7.597, 3.036, 6.377], [9.241, 5.176, 6.138], [3.24, 10.098, 9.68], [10.133, 4.384, 11.661], [6.427, 7.917, 10.449], [9.753, 3.099, 7.849], [8.865, 0.246, 12.191], [5.626, 4.54, 5.618], [3.855, 8.33, 7.932], [4.02, 8.399, 6.302], [4.667, 7.1, 5.566], [5.421, 1.825, 5.879], [1.115, 1.322, 8.058], [5.142, 1.013, 10.829], [2.792, 3.655, 7.893], [5.012, 0.698, 8.228], [2.661, 8.774, 8.954], [3.067, 4.83, 5.498], [3.835, 0.716, 13.249], [8.626, 5.834, 9.194], [11.001, 9.712, 15.582], [3.133, 7.493, 16.79], [3.028, 2.664, 24.069], [8.348, 3.404, 18.325], [4.792, 10.259, 19.956], [8.416, 8.488, 18.417], [8.277, 9.062, 23.642], [3.026, 6.475, 22.547], [1.277, 9.063, 23.645], [1.277, 3.811, 23.644], [8.277, 7.588, 22.254], [10.024, 0.961, 20.371], [1.276, 10.313, 22.06], [2.928, 10.171, 16.725], [1.278, 2.34, 22.255], [6.528, 7.916, 24.068], [1.278, 5.063, 22.062], [6.449, 7.602, 18.546], [10.025, 10.356, 24.016], [3.226, 3.283, 13.632], [3.056, 6.145, 20.468], [1.38, 6.19, 18.588], [10.026, 2.664, 24.068], [3.253, 3.733, 19.674], [4.778, 9.061, 23.646], [8.276, 2.339, 22.254], [6.588, 2.073, 18.24], [6.526, 6.475, 22.546], [7.746, 5.912, 18.124], [1.16, 3.36, 18.497], [6.489, 8.96, 20.066], [10.399, 7.508, 16.678], [3.026, 7.915, 24.071], [10.095, 8.948, 20.224], [6.526, 1.226, 22.544], [10.027, 7.914, 24.07], [6.589, 0.935, 20.324], [3.098, 8.972, 20.267], [4.775, 5.061, 22.063], [1.329, 10.067, 19.98], [8.276, 10.312, 22.059], [3.081, 7.486, 18.834], [4.775, 10.311, 22.061], [3.206, 6.257, 12.397], [3.024, 10.356, 24.019], [3.026, 1.226, 22.545], [1.277, 7.589, 22.255], [10.027, 1.227, 22.543], [6.527, 2.666, 24.069], [6.526, 5.107, 24.021], [4.702, 8.956, 18.312], [9.948, 3.677, 20.222], [8.277, 3.811, 23.645], [4.777, 2.339, 22.256], [4.819, 6.326, 18.564], [4.776, 7.588, 22.258], [8.274, 5.062, 22.061], [3.024, 5.106, 24.022], [8.187, 4.763, 19.937], [10.027, 6.476, 22.546], [8.275, 10.021, 19.947], [6.607, 6.206, 20.43], [6.603, 5.044, 15.142], [1.482, 0.923, 15.999], [4.906, 4.92, 19.982], [10.026, 5.105, 24.018], [2.903, 1.002, 20.374], [9.97, 2.202, 18.735], [6.527, 10.357, 24.018], [1.267, 4.78, 19.945], [10.244, 7.507, 18.75], [4.777, 3.811, 23.646], [10.066, 1.755, 16.548], [4.67, 1.45, 18.722], [4.796, 9.422, 16.247], [6.442, 3.621, 19.955], [8.75, 8.975, 16.154], [1.577, 6.916, 14.527], [5.601, 3.289, 12.372], [5.287, 3.399, 14.438], [9.183, 4.802, 15.837], [8.244, 8.421, 14.159], [3.311, 9.035, 14.698], [9.908, 6.174, 20.287], [9.283, 2.759, 14.3], [7.5, 9.789, 13.213], [1.624, 8.139, 15.904], [5.826, 3.762, 17.412], [5.617, 9.43, 14.21], [2.511, 5.241, 13.885], [2.83, 2.179, 18.551], [7.425, 4.605, 16.635], [8.291, 0.776, 18.347], [6.408, 8.26, 16.618], [2.916, 2.335, 16.745], [1.246, 0.913, 18.371], [3.885, 5.236, 14.978], [1.01, 4.287, 14.71]]}, "run_times": ["melt and quench of 2 cells with the learned potential PET-MAD, 64 runs (170 atoms): 3,307 to 7,091 s each on 4 vCPUs (AMD EPYC, Intel Xeon).", "r²SCAN relaxation, 127 runs (170 atoms): 112 to 1,051 s each on 16 vCPUs (AMD EPYC, Intel Xeon).", "HSE06 single point, 4 runs (170 atoms): 429 to 949 s each on 16 vCPUs (AMD EPYC, Intel Xeon)."]}